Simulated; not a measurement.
{"formula": "Eu2NiMnO6", "space_group": "P2_1/c", "property": "effective masses", "method": {"name": "r²SCAN+U without spin–orbit coupling or phonons, as the bare bands' conductivity masses, averaged over each edge's carriers at 300 K", "program": "The DFT code and BoltzTraP2 26.3.1"}, "notes": ["A carrier's mass is the harmonic mean over directions.", "The distance to the next band is the least at one k-point, among the states within 0.1 eV of the edge.", "A density-of-states mass is that of one band with both spins which would hold as many carriers.", "Spin–orbit coupling on its heavy atoms can change the masses markedly.", "The moments are held in their order, which a real crystal may have lost at 300 K. Another order, even of nearly the same energy, can halve or double a heavy mass.", "These masses can depend strongly on the U, and with the same U two codes differed by a quarter in one of our tests. Real carriers in such a crystal may hop as small polarons, which are left out.", "Coordinates of k are in the reciprocal axes of the conventional cell.", "The remaining notes are on the crystal's structure and ground state.", "r²SCAN puts Eu's filled 4f levels too high, which narrows the gap of a compound of divalent Eu or closes it, and its volume can be 5% too small. It also binds trivalent Eu too weakly, by about 0.6 eV for each Eu atom beyond its usual error, in our test against measurement.", "Beside the open 4f shell of trivalent Ce, Eu or Yb, the gap in r²SCAN+U usually opens at the 4f levels, and was 4 to 8 times too narrow in our tests on five oxides.", "r²SCAN+U can choose the wrong magnetic order, or give one to a crystal that really has none."], "caution": "Some of these results are doubtful; see the notes after them.", "structure": {"cell": {"a": 5.362, "b": 5.44, "c": 9.317, "beta": 125}, "sites": [["Eu", "4e", 0.2443, 0.0447, 0.7495], ["Ni", "2a", 0, 0, 0], ["Mn", "2d", 0.5, 0, 0.5], ["O", "4e", 0.1672, 0.1892, 0.4609], ["O", "4e", 0.273, 0.7064, 0.4606], ["O", "4e", 0.337, 0.0193, 0.2578]], "relaxed_in": "r²SCAN+U (U = 2.4 eV on Ni and 1.7 eV on Mn)", "starting_structure": "a guess, made by putting other elements into another crystal's structure, and relaxing or resizing it with learned potentials"}, "values": {"electron_mass_mₑ": 7.3, "electron_masses_by_direction_mₑ": {"at 14° from a": 6.3, "at 14° from the normal to the ab plane": 6.5, "along b": 10}, "electron_density_of_states_mass_mₑ": 5.9, "effective_density_of_conduction_states_at_300_K_per_cm3": 3.6e+20, "conduction_bottom_at": "zone-boundary point k = (0.5, 0.5, −0.5)", "distance_to_the_next_conduction_band_of_its_spin_eV": 0.0, "distance_to_the_conduction_bottom_of_the_other_spin_eV": 2.6, "hole_mass_mₑ": 1.7, "hole_masses_by_direction_mₑ": {"at 9° from the normal to the ab plane": 1.3, "at 9° from a": 2.0, "along b": 2.0}, "hole_density_of_states_mass_mₑ": 1.1, "effective_density_of_valence_states_at_300_K_per_cm3": 3.1e+19, "valence_top_at": "zone-boundary point k = (0.5, 0, 0)", "distance_to_the_next_valence_band_of_its_spin_eV": 0.0, "distance_to_the_valence_top_of_the_other_spin_eV": 0.62}, "ground_state": {"method": "r²SCAN+U", "program": "dft", "energy_above_hull_meV_per_atom": 0, "magnetic_order": "ferromagnetic"}, "notes_on_the_results": {"notes": ["Two bands of one spin meet at the conduction bottom, to within 5 meV.", "The gap of these bands, 0.17 eV, is well under HSE06's, 2.20, but HSE06 can overstate the gaps of such compounds, so either may be the nearer.", "The real crystal may be a metal, without these band edges.", "The remaining notes are on the crystal's structure and ground state.", "Its Eu has a moment of about 6 μB, which marks it as trivalent, or nearly so. The real trivalent ion has no moment in its ground state, since its orbital moment, which is left out here, cancels its spin. r²SCAN+U also puts its one empty majority-spin 4f level at or just above the Fermi level, which closes any real gap or makes it far too narrow."], "on_the_method": {"known_error": "We have no test on magnets or on bands as narrow as its electrons', whose masses depend strongly on the functional and the U, and whose real carriers often hop as small polarons."}}, "run_times": {"this_property": ["r²SCAN+U single point with band energies, 7 runs (20 atoms, 200 k-points, spin-polarised): from 20 s (bands at 74 k-points) to 41 s (bands at 160 k-points) on 16 vCPUs (AMD EPYC), summing to 3.6 min.", "BoltzTraP2, band interpolation and Boltzmann transport (20 atoms, 12 bands, 589 irreducible k-points): 8 s on 4 vCPUs (AMD EPYC).", "Together these used 58 vCPU-minutes."]}}